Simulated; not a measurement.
{"formula": "C22H24N4O4Zn", "space_group": "P-1", "property": "relaxed structure and formation energy", "method": {"name": "r²SCAN+rVV10", "program": "dft", "known_error": "On molecular and organic crystals with hydrogen in our tests, none with a Hubbard U, it put 14 formation energies 0.1 eV per atom below their measured enthalpies, and made volumes 5% too small, on average. Its competing phases and elements may have used any of our builds. Put on one zero, their energies agreed within 0.13 meV per atom in nine of ten, but about one magnetic run in fifty ended in another state."}, "notes": ["The hull is built from a list of measured and predicted phases of these elements, in the same method. Most of those were relaxed by a learned potential and then loosely by DFT, which in a few left the potential's cell as it was.", "The formation energy leaves out zero-point energy, which matters with so much hydrogen.", "An organic compound can lie far above the hull and still keep, since its bonds change only over high barriers.", "The groups are judged by their atoms' distances, and leave out bonds to metals.", "A label such as N1 counts that element's sites, in the structure's order.", "The formation energy is relative to N₂ molecules, H₂ molecules, hcp Zn, graphite and O₂ molecules.", "Our list of phases has no other structure of this formula, so none was compared.", "The gap in r²SCAN+rVV10 is typically 20 to 30% too narrow, by our tests."], "structure": {"cell": {"a": 6.877, "b": 8.17, "c": 9.803, "alpha": 82.42, "beta": 73.13, "gamma": 75.07}, "sites": [["N", "2i", 0.0771, 0.0431, 0.4933], ["N", "2i", 0.2708, 0.8917, 0.8213], ["H", "2i", 0.0796, 0.6785, 0.4084], ["H", "2i", 0.0772, 0.4793, 0.3533], ["H", "2i", 0.0952, 0.7566, 0.7658], ["H", "2i", 0.162, 0.4688, 0.7777], ["H", "2i", 0.1966, 0.956, 0.2887], ["H", "2i", 0.2992, 0.5689, 0.2829], ["H", "2i", 0.3273, 0.3784, 0.0942], ["H", "2i", 0.3037, 0.2391, 0.5286], ["H", "2i", 0.35, 0.5, 0.9281], ["H", "2i", 0.3652, 0.6577, 0.5417], ["H", "2i", 0.471, 0.0169, 0.862], ["H", "2i", 0.5148, 0.2943, 0.9408], ["Zn", "1a", 0, 0, 0], ["C", "2i", 0.0409, 0.696, 0.2], ["C", "2i", 0.1145, 0.3577, 0.8369], ["C", "2i", 0.1287, 0.5972, 0.3184], ["C", "2i", 0.2018, 0.2901, 0.9511], ["C", "2i", 0.2113, 0.0284, 0.37], ["C", "2i", 0.2445, 0.7916, 0.734], ["C", "2i", 0.3566, 0.3727, 0.9793], ["C", "2i", 0.3956, 0.7379, 0.6093], ["C", "2i", 0.3915, 0.1019, 0.3382], ["C", "2i", 0.4216, 0.2061, 0.4293], ["C", "2i", 0.4506, 0.9405, 0.787], ["O", "2i", 0.1168, 0.8218, 0.1417], ["O", "2i", 0.164, 0.1614, 0.0329]], "relaxed_in": "r²SCAN+rVV10", "before_relaxation": {"source": "a measured one from the Crystallography Open Database", "space_group": "P-1", "cell": {"a": 6.864, "b": 8.626, "c": 9.95, "alpha": 80.54, "beta": 73.44, "gamma": 77.31}, "sites": [["N", "2i", 0.0808, 0.0418, 0.4913], ["N", "2i", 0.2661, 0.8971, 0.8243], ["H", "2i", 0.073, 0.6652, 0.4009], ["H", "2i", 0.0862, 0.5074, 0.3373], ["H", "2i", 0.1169, 0.7563, 0.7737], ["H", "2i", 0.1565, 0.4393, 0.7853], ["H", "2i", 0.1895, 0.9666, 0.3102], ["H", "2i", 0.2735, 0.5978, 0.2892], ["H", "2i", 0.3156, 0.3759, 0.0781], ["H", "2i", 0.3301, 0.2344, 0.494], ["H", "2i", 0.3523, 0.4672, 0.9258], ["H", "2i", 0.3651, 0.666, 0.5817], ["H", "2i", 0.471, 0.0151, 0.8383], ["H", "2i", 0.4909, 0.3012, 0.9542], ["Zn", "1a", 0, 0, 0], ["C", "2i", 0.0373, 0.707, 0.2008], ["C", "2i", 0.1128, 0.348, 0.8381], ["C", "2i", 0.1255, 0.6106, 0.3177], ["C", "2i", 0.2044, 0.2812, 0.9475], ["C", "2i", 0.212, 0.025, 0.3732], ["C", "2i", 0.2409, 0.794, 0.7471], ["C", "2i", 0.3543, 0.3638, 0.9792], ["C", "2i", 0.3884, 0.7404, 0.6305], ["C", "2i", 0.3977, 0.0957, 0.3344], ["C", "2i", 0.4297, 0.2025, 0.4134], ["C", "2i", 0.4477, 0.947, 0.7834], ["O", "2i", 0.1092, 0.8317, 0.145], ["O", "2i", 0.173, 0.1523, 0.0243]]}}, "values": {"formation_energy_eV_per_atom": -0.173, "energy_above_hull_meV_per_atom": 207, "cohesive_energy_eV_per_atom": 4.86, "band_gap_eV": 1.86, "gap_is_direct": false, "least_direct_gap_eV": 1.88, "density_g_per_cm3": 1.55, "volume_Å3_per_atom": 9.24, "magnetic_order": "none", "covalent_groups_of_non_metals_per_formula_unit": {"C12H10N4": 1, "C5H7O2": 2}, "dimensions_of_bonding": 1, "is_polar": false, "nearest_neighbours_Å": {"H–C": 1.08, "C–O": 1.27, "N–C": 1.29, "C–C": 1.38, "Zn–O": 2.05}, "neighbours": {"N1": "1 C at 1.29 Å and 1 N at 1.38 Å (C–N–N 112°)", "N2": "2 C at 1.33 and 1.34 Å (118° apart) and 1 Zn at 2.23 Å", "H1, H2, H3, H4, H5, H6, H7, H8, H9, H10, H11 and H12": "1 C at 1.08 to 1.10 Å", "Zn": "4 O at 2.05 Å and 2 N at 2.23 Å [ZnO₄N₂ octahedron]", "C1 and C4": "1 O at 1.27 Å and 2 C at 1.40 to 1.51 Å", "C2, C8 and C10": "1 H at 1.08 Å and 2 C at 1.38 to 1.41 Å (C–C–C 119 to 126°)", "C3 and C7": "3 H at 1.09 to 1.10 Å and 1 C at 1.50 to 1.51 Å", "C5, C6 and C11": "1 H at 1.08 to 1.09 Å, 1 N at 1.29 to 1.34 Å and 1 C at 1.39 to 1.45 Å (N–C–C 120 to 123°)", "C9": "3 C (2 at 1.40 and 1 at 1.45 Å)", "O1 and O2": "1 C at 1.27 Å and 1 Zn at 2.05 Å (C–O–Zn 125°)"}, "lowest_mixture_of_other_formulas": [{"formula": "NH3·H2O", "space_group": "Pbca", "share_of_atoms": 0.382, "formation_energy_eV_per_atom": -0.675}, {"formula": "C", "share_of_atoms": 0.373}, {"formula": "CH4", "space_group": "I-43m", "share_of_atoms": 0.136, "formation_energy_eV_per_atom": -0.258, "structure_is_from": "the Materials Project"}, {"formula": "NH3", "space_group": "P2_13", "share_of_atoms": 0.073, "formation_energy_eV_per_atom": -0.365, "structure_is_from": "the Materials Project"}, {"formula": "ZnO", "space_group": "P6_3mc", "share_of_atoms": 0.036, "formation_energy_eV_per_atom": -1.665, "structure_is_from": "the Materials Project"}], "energy_above_that_mixture_meV_per_atom": 207}, "measured": ["Measured at 298 K: a = 6.864 Å, b = 8.626 Å, c = 9.950 Å, α = 80.54°, β = 73.44° and γ = 77.31° (Acta Crystallographica C, 2006; COD 2014413). The relaxed volume is 7.2% smaller. In the measured cell, the relaxed fractional coordinates put every atom but H within 0.21 Å of its measured place, and every H within 0.42 Å. A measured place of H is often rough, above all where it was found with X-rays, which hardly see H and put it too near the atom that it is bonded to."], "notes_on_the_results": {"notes": ["DFT reaches this structure both by itself and after a learned potential has taken the relaxation's first steps. No distortion of lower symmetry was looked for, except any that an order of spins or orbitals brings, so the crystal may be unstable against one.", "Its volume ends 7% smaller than in the measured structure from which it began. The calculation leaves out thermal and zero-point expansion.", "The strongest bonds, judged by their lengths, form chains, and the shortest contact between those is H–O at 2.18 Å. Between atoms other than H it is N–C at 3.19 Å.", "No moments survive from a start with parallel spins.", "The band gap is indirect, from the zone-boundary point k = (0, 0.5, 0) to the zone-boundary point k = (0, 0, 0.5). The least direct gap lies at the zone-boundary point k = (0, 0.5, 0). Here k is in the reciprocal axes of the conventional cell."]}, "run_times": {"relaxation_and_ground_state": ["The learned potential PET-MAD, first guess at the structure, which DFT may not use (55 atoms): 51 s on 4 vCPUs (AMD EPYC).", "r²SCAN+rVV10 single point, 2 runs (55 atoms, 18 k-points, spin-polarised): 15 s each on 16 vCPUs (AMD EPYC).", "r²SCAN+rVV10 relaxation, 5 runs (55 atoms): from 10 s (18 k-points, 2 steps) to 29 s (18 k-points, 14 steps) on 16 vCPUs (AMD EPYC), summing to 99 s.", "r²SCAN+rVV10 single point with band energies, 2 runs (55 atoms, 18 k-points): 12 s (bands at 30 k-points) and 23 s (bands at 92 k-points) on 16 vCPUs (AMD EPYC).", "Together these used 47 vCPU-minutes."]}}